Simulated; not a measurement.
{"formula": "Pu2Cl5", "space_group": "C2/c", "property": "orbital make-up of the electronic states", "method": {"name": "r²SCAN+U (U = 1 eV on Pu), with Löwdin's projections of the states", "program": "dft", "known_error": "We haven't tested it with a U on an f shell, and without a U another choice of orbitals often changes a share by 10 to 60% of itself, and typically moves a centre by 0.1 eV, or by 0.3 for an early metal's d and 0.7 for a metal's p."}, "notes": ["The DFT code projects the states on free atoms' orbitals, made orthogonal by Löwdin's method, and our own script averages over energy, so counts and shares are approximate.", "A shell's centre is the mean energy of the middle 80% of its filled states, over all its element's atoms, and its marks are the means around their 10% and 90% points. Its count includes its share of the bonds, so a formally empty shell has one too.", "Energies are from the valence-band top, and states are counted down to −12 eV, or −17 for Pu 6d and Cl 3p. A shell may have gaps between its marks, so its centre is a mean and needn't be a level. Weight in a distant band can pull a mark far out, and the centre too.", "The U lowers the filled states of the shell that it acts on and raises the empty ones, so these figures depend on its size.", "In reality the 5f states of Pu are much changed by spin–orbit coupling and by correlation, which are left out, so their figures are only a rough guide.", "The shares of the highest filled and the lowest empty state are means over any states that are degenerate with them. Those within 0.3 eV can differ, since a flatter band nearby can outweigh that state.", "The rest of the states lies in shells that aren't named, such as most elements' outer s, or in no orbital, as between the atoms. Most metals' empty p shells aren't projected on, so their neighbours' counts and shares take in part of that weight.", "The d shell of Pu is wide enough to take in part of the neighbours' states, so its weight in the filled states can be too high.", "The remaining notes are on the crystal's structure and ground state.", "In our tests, r²SCAN+U put plutonium's dihalides, Pu₂Cl₅ and Pu₂Br₅ 40 to 110 meV per atom below mixtures of the metal and the trihalide. That is doubtful, since a study of the phase diagram of Pu and PuCl₃ found no lower chloride (Los Alamos report LADC-5728).", "r²SCAN+U can choose the wrong magnetic order, or give one to a crystal that really has none."], "caution": "The crystal's structure or ground state is in some doubt; see the notes after the results.", "structure": {"cell": {"a": 15.328, "b": 6.516, "c": 7.372, "beta": 97.66}, "sites": [["Pu", "8f", 0.1145, 0.2274, 0.0819], ["Cl", "4e", 0, 0.929, 0.25], ["Cl", "8f", 0.0848, 0.3769, 0.4295], ["Cl", "8f", 0.2182, 0.0782, 0.8147]], "relaxed_in": "r²SCAN+U (U = 1 eV on Pu)", "starting_structure": "a calculated one from the Open Quantum Materials Database"}, "values": {"filled_shells": {"Pu 6d": {"electrons_per_atom": 1.2, "centre_eV": null, "lower_mark_eV": null, "upper_mark_eV": -4.2}, "Pu 5f": {"electrons_per_atom": 5.6, "centre_eV": -1.37, "lower_mark_eV": -2.4, "upper_mark_eV": -0.6}, "Cl 3p": {"electrons_per_atom": 5.3, "centre_eV": -5.1, "lower_mark_eV": -6.4, "upper_mark_eV": -4.0}}, "shares_within_0.3_eV_of_the_valence_band_top_percent": {"Pu 5f": 95, "Pu 6d": 3, "Cl 3p": 1, "the rest": 1}, "shares_within_0.3_eV_of_the_conduction_band_bottom_percent": {"Pu 5f": 94, "Cl 3p": 3, "Pu 6d": 1, "the rest": 1}, "shares_of_the_highest_filled_state_percent": {"Pu 5f": 94, "Pu 6d": 3, "Cl 3p": 2, "the rest": 1}, "shares_of_the_lowest_empty_state_percent": {"Pu 5f": 96, "Cl 3p": 3, "the rest": 1}, "other_spins_edge_below_the_valence_band_top_eV": 3.6, "other_spins_edge_above_the_conduction_band_bottom_eV": 2.24, "top_and_bottom_have_opposite_spins": false}, "ground_state": {"method": "r²SCAN+U", "program": "dft", "energy_above_hull_meV_per_atom": 0, "magnetic_order": "ferromagnetic"}, "notes_on_the_results": {"notes": ["Part of Pu 6d lies far down, among the s bands, which pull its lower mark down to −13.0 eV, and can pull its centre too, which comes out at −5.98 eV, so neither is given as a value.", "The remaining notes are on the crystal's structure and ground state.", "The ground state's moments on plutonium are the spins alone, without the orbital moments that spin–orbit coupling brings. The real moments on plutonium, and their order, may be quite different, or they may vanish.", "The electrons with a U may settle in several states, and this is the lowest that a search found in this cell."]}, "run_times": {"this_property": ["r²SCAN+U single point with density of states (14 atoms, 100 k-points, 800-point k-mesh for the density of states, spin-polarised): 4.0 min on 16 vCPUs (Intel Xeon)."]}}